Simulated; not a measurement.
{"formula": "C13H11N3O3S", "space_group": "C2", "property": "band gap", "method": {"name": "HSE06, without phonons or spin–orbit coupling, but for the values that name the coupling", "program": "dft", "known_error": ""}, "notes": ["Coordinates of k are in the reciprocal axes of the conventional cell."], "values": {"band_gap_eV": 2.48, "gap_type": "indirect, but nearly direct", "valence_top_at": "zone-boundary point k = (0, 0, 0.5)", "conduction_bottom_at": "Γ", "least_direct_gap_eV": 2.49, "least_direct_gap_at": "zone-boundary point k = (0, 0, 0.5)", "band_gap_with_spin_orbit_eV": 2.48}, "structure": {"cell": {"a": 11.273, "b": 6.94, "c": 15.697, "beta": 100.71}, "sites": [["C", "4c", 0.0081, 0, 0.2467], ["C", "4c", 0.0358, 0.818, 0.7212], ["C", "4c", 0.085, 0.0071, 0.3971], ["C", "4c", 0.1018, 0.6943, 0.7779], ["C", "4c", 0.1176, 0.4632, 0.1085], ["C", "4c", 0.144, 0.4237, 0.6825], ["C", "4c", 0.1549, 0.5121, 0.7646], ["C", "4c", 0.1631, 1.0034, 0.0213], ["C", "4c", 0.1789, 0.2673, 0.412], ["C", "4c", 0.2004, 0.2514, 0.6731], ["C", "4c", 0.223, 0.418, 0.8379], ["C", "4c", 0.2205, 0.7405, 0.1727], ["C", "4c", 0.231, 0.6604, 0.2548], ["H", "4c", 0.0441, 0.4599, 0.145], ["H", "4c", 0.0861, 0.4137, 0.0426], ["H", "4c", 0.0906, 0.4899, 0.6257], ["H", "4c", 0.1157, 0.745, 0.8445], ["H", "4c", 0.0872, 0.0149, 0.055], ["H", "4c", 0.154, 0.8742, 0.9813], ["H", "4c", 0.1689, 0.1297, 0.9814], ["H", "4c", 0.1903, 0.3696, 0.1407], ["H", "4c", 0.1911, 0.1853, 0.6096], ["H", "4c", 0.1878, 0.5243, 0.2631], ["H", "4c", 0.2325, 0.3866, 0.4425], ["O", "4c", 0.009, 0.0625, 0.8265], ["O", "4c", 0.1604, 0.6546, 0.1001], ["O", "4c", 0.2249, 0.4993, 0.9163], ["N", "4c", 0.0767, 0.0931, 0.3188], ["N", "4c", 0.1371, 0.263, 0.3277], ["N", "4c", 0.1495, 0.1121, 0.4584], ["S", "4c", 0.0095, 0.7902, 0.3924]], "relaxed_in": "r²SCAN+rVV10", "starting_structure": "a measured one from the Crystallography Open Database"}, "ground_state": {"method": "r²SCAN+rVV10", "program": "dft", "energy_above_hull_meV_per_atom": 310, "band_gap_eV": 1.8, "magnetic_order": "none"}, "notes_on_the_results": {"notes": ["At their nearest, the two edges' k-points lie 0.20 Å⁻¹ apart.", "Spin–orbit coupling doesn't change the gap in r²SCAN on this structure, and so is taken not to change HSE06's.", "The remaining notes are on the crystal's structure and ground state.", "Its volume ends 6% smaller than in the measured structure from which it began. The calculation leaves out thermal and zero-point expansion."]}, "run_times": {"this_property": ["HSE06 single point with band energies (62 atoms, 24 k-points, bands at 2 k-points): 86 s on 32 vCPUs (Intel Xeon).", "r²SCAN single point, 2 runs (62 atoms): 11 s (16 k-points) and 35 s (72 k-points) on 16 vCPUs (Intel Xeon).", "r²SCAN single point with band energies, 3 runs (62 atoms, 16 k-points): from 26 s (bands at 15 k-points) to 52 s (bands at 51 k-points) on 16 vCPUs (Intel Xeon), summing to 1.8 min.", "r²SCAN+SOC single point with band energies (62 atoms, 16 k-points, with a search for the band edges over many further k-points): 80 s on 16 vCPUs (AMD EPYC).", "Together these used 1.8 vCPU-hours.", "Of these, the runs added for a study of the band edges with spin–orbit coupling (methods run: r²SCAN, r²SCAN+SOC) used 62 vCPU-minutes.", "A calculation may also rest on runs that weren't added for it."]}}